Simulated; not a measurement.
{"formula": "AgGeBO4", "space_group": "I-4", "property": "refractive index and optical absorption", "method": {"name": "r²SCAN by independent particles, moved to HSE06's gap, without excitons, local fields, phonons or spin–orbit coupling", "program": "dft", "known_error": "In our tests on 54 crystals with direct gaps over 1.2 eV, it missed the refractive index measured below the gap by 3% on average, while Abbe numbers were about a quarter too high, and absorption near the edge was often only half the measured."}, "notes": ["The onsets share the error of HSE06's gap. In our tests on 80 compounds of Cu or Ag, HSE06 missed the measured gap by 0.35 eV on average, and was usually too narrow.", "The remaining notes are on the crystal's structure and ground state.", "r²SCAN puts Cu's and Ag's filled d levels too high, so such a compound's gap is typically 0.8 to 1.5 eV too narrow, and can close."], "caution": "Some of these results are doubtful; see the notes after them.", "structure": {"cell": {"a": 4.872, "c": 7.034}, "sites": [["Ag", "2a", 0, 0, 0], ["Ge", "2b", 0, 0, 0.5], ["B", "2c", 0, 0.5, 0.25], ["O", "8g", 0.1214, 0.2767, 0.3646]], "relaxed_in": "r²SCAN", "starting_structure": "a calculated one from the Open Quantum Materials Database"}, "values": {"refractive_index_at_long_wavelengths": 1.77, "electronic_permittivity": 3.12, "refractive_index_at_589_nm": 1.79, "refractive_index_at_589_nm_by_polarisation": {"across c": 1.8, "along c": 1.77}, "birefringence_at_long_wavelengths": 0.022, "birefringence_at_589_nm": 0.024, "abbe_number": 48, "onset_of_direct_absorption_at_1_per_μm_eV": 4.47, "onset_above_band_gap_eV": 0.85, "onset_of_direct_absorption_at_10_per_μm_eV": 6.02, "direct_absorption_at_589_nm_per_μm": 0, "efficiency_of_an_ideal_solar_cell_0.5_μm_thick_by_direct_absorption_percent": 0.0}, "ground_state": {"method": "r²SCAN", "program": "dft", "energy_above_hull_meV_per_atom": 47, "magnetic_order": "none"}, "notes_on_the_results": {"notes": ["Every transition is moved up by 1.43 eV, which makes the least direct gap 4.15 eV, as in HSE06. The band gap in HSE06 is 3.62 eV, and without phonons nothing is absorbed between the two.", "The transition across r²SCAN's least direct gap, at Γ, is weak: its Kane energy 2|p|²/m is 0.21 eV, as a mean over polarisations (0.00 across c and 0.63 along c). The first transition at that point whose mean Kane energy is 1 eV or more lies 2.29 eV higher.", "Direct absorption that is under 1 per μm, but can still matter in a thick piece, begins at the least direct gap of 4.15 eV.", "Some polarisation reaches 1 per μm at 4.20 eV, and at 4.49 eV all of them do, a spread of 0.28 eV. By axis, it is first reached at 4.49 eV across c and 4.20 eV along c.", "Up to 11 eV, the mean ε₂, smoothed by 0.1 eV, has peaks of 1.8 at 7.5 eV and 2.7 at 9.7 eV.", "Spin–orbit coupling, which is left out, narrows the band gap by 0.07 eV, and may move the onsets by as much."]}, "run_times": {"this_property": ["HSE06 single point with band energies (7 atoms, 5×5×5 k-mesh, bands at 6 k-points): 19 s on 16 vCPUs (AMD EPYC).", "r²SCAN single point with independent-particle optics, 2 runs (7 atoms, 6×6×6 k-mesh): 8 s (1 k-point for the optics, 12 empty bands) and 76 s (20 empty bands, k·p interpolation between the k-points) on 4 vCPUs (AMD EPYC).", "Together these used 11 vCPU-minutes."]}}